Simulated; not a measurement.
{"series": "Reduction of Ge(IV) with 2 × L, at a net charge of 0, to Ge(II), with a proton for each electron", "what_changes": "the ligand L", "about": "These values are gathered from the members' own records, and the series may have further members that aren't given here. A pair of members is compared in the methods that have both. The methods disagree on it if two put it in opposite orders, each by more than any stated margin, and it's otherwise too close to tell if one is within that margin. Signs are counted likewise. A percentage is null where the mean size is within the margin. Agreement between methods doesn't show that they're right.", "quantities": [{"quantity": "standard potential against the hydrogen electrode, in V, with 12 outer waters", "methods_and_checks": ["Single points in def2-TZVPD and SMD water, with any CCSD(T) in a local approximation (DLPNO) and near its basis limit, on B3LYP-D4's structures and vibrations of the lowest forms that a learned potential proposed, at 25 °C. Any CCSD(T) has ωB97M-V's outer waters. All methods share their arrangements, which scatter by about 6 kJ/mol a solute, so small differences between members may be chance. Against 76 potentials that were measured, or follow from measured constants, ωB97M-V's values with 12 outer waters were 0.20 V off on average (34% of their mean size), with a mean error of +0.12. The other methods' average misses were: PBE0-D3(BJ) 0.19, r²SCAN-D4 0.31, CCSD(T) 0.08 (on 12). Between like-charged cases that differ only in the ion or the ligand, the 104 changes were off by 35% of their measured mean size, and 96% of the 83 of 0.2 V or more had the right sign. Within one oxidation state, the 46 changes were off by 14% of their measured mean size, and 100% of the 35 of 0.2 V or more had the right sign. The check of ωB97M-V, whose marks were 0.3 V, 50% and 85%, was passed."], "members": [{"member": "chloride", "note": "[GeCl₂(OH)₂(H₂O)] + 2 H⁺ + 2 e⁻ ⇌ [GeCl₂(H₂O)] + 2 H₂O.", "ωB97M-V": -0.08, "PBE0-D3(BJ)": -0.01, "r²SCAN-D4": -0.16, "CCSD(T)": 0.01}, {"member": "fluoride", "note": "[GeF₂(OH)₂(H₂O)₂] + 2 H⁺ + 2 e⁻ ⇌ [GeF₂(H₂O)] + 3 H₂O.", "ωB97M-V": -0.14, "PBE0-D3(BJ)": -0.05, "r²SCAN-D4": -0.25, "CCSD(T)": -0.02}], "agreement": {"margin": 0.05, "all methods": {"on_each_member's_sign": {"agree": 0, "disagree": 0, "too_close_to_tell": 2}, "on_each_pair's_order": {"agree": 0, "disagree": 0, "too_close_to_tell": 1}}, "PBE0-D3(BJ) against ωB97M-V": {"on_each_member's_sign": {"agree": 0, "disagree": 0, "too_close_to_tell": 2}, "on_each_pair's_order": {"agree": 0, "disagree": 0, "too_close_to_tell": 1}, "mean_difference": 0.08, "mean_absolute_difference_as_percent_of_the_mean_size": 72.7, "mean_absolute_difference_in_changes_between_members_as_percent_of_their_mean_size": 33.3}, "r²SCAN-D4 against ωB97M-V": {"on_each_member's_sign": {"agree": 2, "disagree": 0}, "on_each_pair's_order": {"agree": 1, "disagree": 0}, "mean_difference": -0.095, "mean_absolute_difference_as_percent_of_the_mean_size": 86.4, "mean_absolute_difference_in_changes_between_members_as_percent_of_their_mean_size": 50.0}, "CCSD(T) against ωB97M-V": {"on_each_member's_sign": {"agree": 0, "disagree": 0, "too_close_to_tell": 2}, "on_each_pair's_order": {"agree": 0, "disagree": 0, "too_close_to_tell": 1}, "mean_difference": 0.105, "mean_absolute_difference_as_percent_of_the_mean_size": 95.5, "mean_absolute_difference_in_changes_between_members_as_percent_of_their_mean_size": 50.0}}}, {"quantity": "standard potential against the hydrogen electrode, in V, with no outer waters", "methods_and_checks": ["Single points in def2-TZVPD and SMD water, with any CCSD(T) in a local approximation (DLPNO) and near its basis limit, on B3LYP-D4's structures and vibrations of the lowest forms that a learned potential proposed, at 25 °C. Each species' form was chosen by ωB97M-V, allowing for outer waters, and so needn't be its lowest without them, or in another method. Against 76 potentials that were measured, or follow from measured constants, ωB97M-V's values with no outer waters were 0.47 V off on average (83% of their mean size), with a mean error of +0.43. The other methods' average misses were: PBE0-D3(BJ) 0.36, r²SCAN-D4 0.27, LC-ωPBE-D3(BJ) 0.44, CCSD(T) 0.29 (on 12). Between like-charged cases that differ only in the ion or the ligand, the 104 changes were off by 29% of their measured mean size, and 99% of the 83 of 0.2 V or more had the right sign. Within one oxidation state, the 46 changes were off by 18% of their measured mean size, and 100% of the 35 of 0.2 V or more had the right sign. The check of ωB97M-V, whose marks were 0.3 V, 50% and 85%, was missed."], "members": [{"member": "chloride", "note": "[GeCl₂(OH)₂(H₂O)] + 2 H⁺ + 2 e⁻ ⇌ [GeCl₂(H₂O)] + 2 H₂O.", "ωB97M-V": 0.03, "PBE0-D3(BJ)": 0.04, "r²SCAN-D4": -0.09, "LC-ωPBE-D3(BJ)": -0.1, "CCSD(T)": 0.12}, {"member": "fluoride", "note": "[GeF₂(OH)₂(H₂O)₂] + 2 H⁺ + 2 e⁻ ⇌ [GeF₂(H₂O)] + 3 H₂O.", "ωB97M-V": 0.06, "PBE0-D3(BJ)": 0.07, "r²SCAN-D4": -0.11, "LC-ωPBE-D3(BJ)": -0.02, "CCSD(T)": 0.18}], "agreement": {"margin": 0.05, "all methods": {"on_each_member's_sign": {"agree": 0, "disagree": 2}, "on_each_pair's_order": {"agree": 0, "disagree": 0, "too_close_to_tell": 1}}, "PBE0-D3(BJ) against ωB97M-V": {"on_each_member's_sign": {"agree": 1, "disagree": 0, "too_close_to_tell": 1}, "on_each_pair's_order": {"agree": 0, "disagree": 0, "too_close_to_tell": 1}, "mean_difference": 0.01, "mean_absolute_difference_as_percent_of_the_mean_size": null, "mean_absolute_difference_in_changes_between_members_as_percent_of_their_mean_size": null}, "r²SCAN-D4 against ωB97M-V": {"on_each_member's_sign": {"agree": 0, "disagree": 1, "too_close_to_tell": 1}, "on_each_pair's_order": {"agree": 0, "disagree": 0, "too_close_to_tell": 1}, "mean_difference": -0.145, "mean_absolute_difference_as_percent_of_the_mean_size": null, "mean_absolute_difference_in_changes_between_members_as_percent_of_their_mean_size": null}, "LC-ωPBE-D3(BJ) against ωB97M-V": {"on_each_member's_sign": {"agree": 0, "disagree": 0, "too_close_to_tell": 2}, "on_each_pair's_order": {"agree": 0, "disagree": 0, "too_close_to_tell": 1}, "mean_difference": -0.105, "mean_absolute_difference_as_percent_of_the_mean_size": null, "mean_absolute_difference_in_changes_between_members_as_percent_of_their_mean_size": null}, "CCSD(T) against ωB97M-V": {"on_each_member's_sign": {"agree": 1, "disagree": 0, "too_close_to_tell": 1}, "on_each_pair's_order": {"agree": 0, "disagree": 0, "too_close_to_tell": 1}, "mean_difference": 0.105, "mean_absolute_difference_as_percent_of_the_mean_size": null, "mean_absolute_difference_in_changes_between_members_as_percent_of_their_mean_size": null}}}]}